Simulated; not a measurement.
{"formula": "CaAl2As2", "space_group": "R-3m", "property": "infrared spectrum", "method": {"name": "r²SCAN, from the harmonic vibrations at Γ and the Born charges", "program": "dft", "known_error": "In our tests of r²SCAN on 200 measured infrared and Raman lines of 41 crystals, half of the frequencies were within 1.6% and nine in ten within 7%, soft ones worst, but no intensity was compared with a measurement."}, "notes": ["By symmetry, the optical modes are 2A1g + 2Eg, seen in Raman spectra alone; and 2A2u + 2Eu, seen in infrared spectra alone.", "Only a few kinds of bond are examined in naming a mode's motion, so it may also stretch others.", "The lines are at their harmonic, transverse frequencies. Stability away from Γ wasn't calculated. Intensities are areas, averaged over directions and for a mole of the formula as it's written. A relative one has the largest as 100, and is null where symmetry forbids the line. Brackets give the direction of the field that is absorbed. Only the main shares of the kinetic energy are given."], "caution": "The crystal's structure or ground state is in some doubt; see the notes after the results.", "values": {"infrared_active_lines": 4, "strongest_line_cm-1": 285, "its_intensity_km_per_mol": 1137, "total_intensity_km_per_mol": 1844, "highest_polar_longitudinal_frequency_cm-1": 329, "lines": [{"frequency_cm-1": 93, "symmetry": "Eg", "relative_intensity": null, "raman_active": true, "kinetic_energy": "As 73%, Al 27%"}, {"frequency_cm-1": 152, "symmetry": "A1g", "relative_intensity": null, "raman_active": true, "kinetic_energy": "As 97%"}, {"frequency_cm-1": 154, "symmetry": "Eu (⊥ c)", "relative_intensity": 15, "raman_active": false, "kinetic_energy": "Ca 83%"}, {"frequency_cm-1": 203, "symmetry": "A2u (∥ c)", "relative_intensity": 44, "raman_active": false, "kinetic_energy": "Ca 66%, As 29%"}, {"frequency_cm-1": 284, "symmetry": "Eg", "relative_intensity": null, "raman_active": true, "kinetic_energy": "Al 73%, As 27%", "motion": "stretches Al–As"}, {"frequency_cm-1": 284, "symmetry": "A2u (∥ c)", "relative_intensity": 3, "raman_active": false, "kinetic_energy": "Al 74%, Ca 17%"}, {"frequency_cm-1": 285, "symmetry": "Eu (⊥ c)", "relative_intensity": 100, "raman_active": false, "kinetic_energy": "Al 70%, As 30%", "motion": "stretches Al–As"}, {"frequency_cm-1": 430, "symmetry": "A1g", "relative_intensity": null, "raman_active": true, "kinetic_energy": "Al 97%"}]}, "structure": {"cell": {"a": 3.976, "c": 25.49}, "sites": [["Ca", "3a", 0, 0, 0], ["Al", "6c", 0, 0, 0.4497], ["As", "6c", 0, 0, 0.2577]], "relaxed_in": "r²SCAN", "starting_structure": "a calculated one, made by putting other elements into a structure from the Materials Project or the Crystallography Open Database and relaxing it with the learned potential PET-OMat"}, "ground_state": {"method": "r²SCAN", "program": "dft", "energy_above_hull_meV_per_atom": 34, "magnetic_order": "none"}, "notes_on_the_results": {"notes": ["The Born charges, as means over directions and each element's atoms, are 2.50 for Ca, 1.72 for Al and −2.97 for As. A line's dipole needn't follow from the mean Born charges, since their principal values run from 2.13 to 3.22 for Ca and from 1.11 to 2.02 for Al.", "The remaining notes are on the crystal's structure and ground state.", "In r²SCAN, a gap as narrow as this crystal's is often half the real one, or less."]}, "run_times": {"this_property": ["r²SCAN DFPT Γ-point phonons, permittivity and Born charges with their ground state (5 atoms, 242 k-points, 675-point k-mesh for the density and further k-points of its own for the field's response): 59 s on 16 vCPUs (Intel Xeon)."]}}